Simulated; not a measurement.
{"formula": "Zr4CO", "space_group": "Pnc2", "property": "plasma frequency and Fermi velocity", "method": {"name": "r²SCAN", "program": "The DFT code and BoltzTraP2 26.3.1", "known_error": "In our tests on 28 metals, its plasma frequencies missed the measured ones by 13% in the median and were mostly too high, most of all in the magnets Fe and FeSn, at 1.7 and 2.6 times the measured."}, "notes": ["BoltzTraP2 interpolated the bands from 455 irreducible k-points. The sums over the Fermi surface are at 300 K, without spin–orbit coupling. The plasma frequency is Drude's, unscreened. All electrons are taken to have one mean free path λ, which isn't calculated. Correlations that make electrons heavier are left out."], "values": {"plasma_frequency_eV": 2.2, "rms_fermi_velocity_1e5_m_per_s": 2.17, "resistivity_times_mean_free_path_1e-16_ohm_m2": 23.6, "lowest_plasma_frequency_eV": 1.88, "highest_plasma_frequency_eV": 2.56, "resistivity_times_mean_free_path_along_best_axis_1e-16_ohm_m2": 18.6, "resistivity_times_mean_free_path_along_worst_axis_1e-16_ohm_m2": 29.5}, "structure": {"cell": {"a": 5.736, "b": 5.285, "c": 6.51}, "sites": [["Zr", "4c", 0.169, 0.2453, 0], ["Zr", "4c", 0.3326, 0.7394, 0.2467], ["C", "2a", 0, 0, 0.7512], ["O", "2b", 0.5, 0, 0.9992]], "relaxed_in": "r²SCAN", "starting_structure": "a calculated one from the Alexandria database"}, "ground_state": {"method": "r²SCAN", "program": "dft", "energy_above_hull_meV_per_atom": 70, "magnetic_order": "none"}, "notes_on_the_results": {"notes": ["The plasma frequency is 2.56 eV along a, 2.12 along c and 1.88 along b, with a root mean square of 2.20.", "The resistivity times λ is 18.6 × 10⁻¹⁶ Ω m² along a, 25.5 along c and 29.5 along b, with a harmonic mean of 23.6."]}, "run_times": {"this_property": ["r²SCAN single point with band energies, 5 runs (12 atoms, 240 k-points): from 12 s (bands at 75 k-points) to 32 s (bands at 320 k-points) on 16 vCPUs, summing to 1.9 min.", "BoltzTraP2, band interpolation and Boltzmann transport, 3 runs (12 atoms, 7 bands): from 3 s (75 irreducible k-points) to 4 s (455 irreducible k-points) on 4 vCPUs (AMD EPYC), summing to 10 s.", "Together these used 31 vCPU-minutes."]}}